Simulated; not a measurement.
{"formula": "CsLu(SeO4)2", "space_group": "P-3", "property": "refractive index and optical absorption", "method": {"name": "r²SCAN by independent particles, moved to HSE06's gap, without excitons, local fields, phonons or spin–orbit coupling", "program": "dft", "known_error": "In our tests on 54 crystals with direct gaps over 1.2 eV, it missed the refractive index measured below the gap by 3% on average, while Abbe numbers were about a quarter too high, and absorption near the edge was often only half the measured."}, "notes": ["r²SCAN puts lutetium's filled 4f level too high, so it may form the valence top here or mix into it, where a real crystal's doesn't.", "The onsets share the error of HSE06's gap. In our tests on 19 crystals other than halides to which it gave over 6 eV, HSE06 missed the measured gap, mostly an edge of absorption, by 0.65 eV on average, and was usually too narrow.", "The remaining notes are on the crystal's structure and ground state.", "The gap in r²SCAN is typically 20 to 30% too narrow, by our tests."], "caution": "Some of these results are doubtful; see the notes after them.", "values": {"refractive_index_at_long_wavelengths": 1.63, "electronic_permittivity": 2.65, "refractive_index_at_589_nm": 1.64, "refractive_index_at_589_nm_by_polarisation": {"across c": 1.64, "along c": 1.65}, "birefringence_at_long_wavelengths": 0.014, "birefringence_at_589_nm": 0.014, "abbe_number": 56, "onset_of_direct_absorption_at_1_per_μm_eV": 6.75, "onset_above_band_gap_eV": 0.57, "onset_of_direct_absorption_at_10_per_μm_eV": 6.92, "direct_absorption_at_589_nm_per_μm": 0, "efficiency_of_an_ideal_solar_cell_0.5_μm_thick_by_direct_absorption_percent": 0.0}, "structure": {"cell": {"a": 5.377, "c": 8.954}, "sites": [["Cs", "1a", 0, 0, 0], ["Lu", "1b", 0, 0, 0.5], ["Se", "2d", "1/3", "2/3", 0.2883], ["O", "2d", "1/3", "2/3", 0.1078], ["O", "6g", 0.0752, 0.3561, 0.352]], "relaxed_in": "r²SCAN", "starting_structure": "a guess, made by putting other elements into another crystal's structure, and relaxing or resizing it with learned potentials"}, "ground_state": {"method": "r²SCAN", "program": "dft", "energy_above_hull_meV_per_atom": 0, "magnetic_order": "none"}, "notes_on_the_results": {"notes": ["Every transition is moved up by 1.30 eV, which makes the least direct gap 6.20 eV, as in HSE06. That is also its band gap, to within 0.02 eV.", "The transition across r²SCAN's least direct gap, at Γ, is forbidden or nearly so: its Kane energy 2|p|²/m is under 0.01 eV. The first transition at that point whose mean Kane energy is 1 eV or more lies 0.64 eV higher.", "Direct absorption that is under 1 per μm, but can still matter in a thick piece, begins at the least direct gap of 6.20 eV.", "The polarisations' onsets lie close together: their spread, from where one reaches 1 per μm to where all do, is 0.02 eV.", "Up to 13 eV, the mean ε₂, smoothed by 0.1 eV, has 5 peaks, of which the lowest in energy and the most prominent are 1.8 at 8.3 eV, 3.0 at 9.2 eV, 3.1 at 9.9 eV and 3.0 at 12.0 eV.", "Spin–orbit coupling, which is left out, narrows the band gap by 0.07 eV, and may move the onsets by as much."]}, "run_times": {"this_property": ["HSE06 single point with band energies (12 atoms, 24 k-points, bands at 2 k-points): 11 s on 16 vCPUs (AMD EPYC).", "r²SCAN single point with independent-particle optics (12 atoms, 81 k-points, 107 bands, k·p interpolation between the k-points): 55 s on 4 vCPUs (Intel Xeon).", "r²SCAN single point with independent-particle optics (12 atoms, 81 k-points, 1 k-point for the optics, 32 empty bands): 21 s on 4 vCPUs (Intel Xeon).", "Together these used 8.0 vCPU-minutes."]}}